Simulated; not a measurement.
{"formula": "NaInTe2", "space_group": "I4/mcm", "property": "relaxed structure and ground state", "method": {"name": "optB88-vdW", "program": "VASP 6.6.1", "in_general": "The crystal is relaxed with density functional theory in VASP, a plane-wave PAW code, using optB88-vdW, a nonlocal van der Waals functional, with spin. DFT starts from a learned potential's guess (PET-MAD or PET-OMat) where that lies near the starting structure, and from the starting structure too where the guess goes far. A few collinear magnetic orders are tried wherever a moment survives, and the relaxation keeps the starting symmetry unless such an order lowers it. All this is at 0 K, for perfectly ordered crystals, without zero-point energy, spin–orbit coupling or a Hubbard U. VASP gives the energies, forces and stresses, and our own optimiser moves the atoms and the cell, with the stress corrected for the finite cutoff.", "caveats": ["Spin–orbit coupling, which is left out, may narrow or close this gap. In our tests on 257 tellurides, pooled over methods from PBE and r²SCAN to hybrids and G₀W₀, it took 0.2 eV off the gap in the median, and up to 0.6."]}, "values": {"volume_Å3_per_atom": 31.51, "density_g_per_cm3": 5.18, "formation_energy_eV_per_atom": -0.596, "band_gap_eV": 0.48, "least_direct_gap_eV": 0.63, "magnetic_order": "none"}, "structure": {"cell": {"a": 8.334, "c": 7.257}, "sites": [["Na", "4a", 0, 0, 0.25], ["In", "4b", 0, 0.5, 0.25], ["Te", "8h", 0.1875, 0.6875, 0]], "relaxed_in": "optB88-vdW", "starting_structure": "a measured one from the Crystallography Open Database", "before_relaxation": {"space_group": "I4/mcm", "cell": {"a": 8.33, "c": 7.27}, "sites": [["Na", "4a", 0, 0, 0.25], ["In", "4b", 0, 0.5, 0.25], ["Te", "8h", 0.18, 0.68, 0]]}}, "measured": ["Measured at an unlisted temperature: a = 8.330 Å and c = 7.270 Å (Zeitschrift für Naturforschung B 27, 1308, 1972; COD 7222839). The relaxed volume is 0.1% smaller. In the measured cell, the relaxed fractional coordinates put every atom within 0.09 Å of its measured place."], "notes_on_the_results": {"notes": ["Relaxed NaInTe₂: space group I4/mcm, 8 atoms in the primitive cell, 31.51 Å³ per atom, 5.18 g/cm³", "Neighbours: Na has 8 Te at 3.54 Å. In has 4 Te at 2.86 Å [InTe₄ tetrahedron, angles 101 to 114°]. Te has 2 In at 2.86 Å (79° apart) and 4 Na at 3.54 Å. The shortest Na–Na distance is 3.63 Å and In–In 3.63 Å.", "Formation energy: −0.596 eV per atom, from bcc Na (space group Im-3m), tetragonal In (space group I4/mmm) and trigonal Te (space group P3_121).", "Magnetism: no moments survive from a start with parallel spins.", "Band gap (optB88-vdW): 0.48 eV, indirect, from a point near k = (0.18, 0.18, 0) to the zone-boundary point k = (1, 0, 0). The least direct gap is 0.63 eV, at the zone-boundary point k = (1, 0, 0). Spin–orbit coupling, which is left out, may narrow or close this gap. In our tests on 257 tellurides, pooled over methods from PBE and r²SCAN to hybrids and G₀W₀, it took 0.2 eV off the gap in the median, and up to 0.6. Here k is in the reciprocal axes of the conventional cell."]}, "run_times": {"this_calculation": ["VASP, optB88-vdW single point (8 atoms, 3×3×3 k-mesh, spin-polarised, light settings): 34 s on 16 vCPUs (AMD EPYC).", "The learned potential PET-OMat, finite-difference Hessian to precondition DFT's relaxation, 2 runs (8 atoms): 7 s each on 4 vCPUs (Intel Xeon).", "VASP, optB88-vdW relaxation, 2 runs (8 atoms): 87 s (72 k-points, 3 steps) and 2.1 min (3×3×3 k-mesh, 4 steps) on 16 vCPUs (AMD EPYC).", "VASP, optB88-vdW single point with band energies (8 atoms, 72 k-points, bands at 84 k-points): 1.7 min on 16 vCPUs (Intel Xeon).", "Together these used 94 vCPU-minutes."]}}